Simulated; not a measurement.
{"formula": "YVF7", "space_group": "P2_1/c", "property": "orbital make-up of the electronic states", "method": {"name": "r²SCAN+U (U = 1 eV on V), with Löwdin's projections of the states", "program": "our DFT code", "known_error": "In our tests on eleven compounds of Cr to Ni, VASP's U, which acts on other orbitals than our DFT code's, gave the d states 1 to 9 points more of the valence edge, in one made the lowest empty state another band's, and moved the d states' centre up by up to 0.4 eV and the anion's p down by up to 0.6 in the five where those were compared, while another choice of orbitals often changes a share by 10 to 60% of itself."}, "notes": ["Our DFT code projects the states on free atoms' orbitals, made orthogonal by Löwdin's method, and our own script averages over energy, so counts and shares are approximate.", "A shell's centre is the mean energy of the middle 80% of its filled states, over all its element's atoms, and its marks are the means around their 10% and 90% points. Its count includes its share of the bonds, so a formally empty shell has one too.", "What a shell has below the lowest energy that is counted, as in the 2s bands of N, O and F, is left out, so its count can be short.", "Energies are from the valence-band top, and states are counted down to −12 eV. A shell may have gaps between its marks, so its centre is a mean and needn't be a level. Weight in a distant band can pull a mark far out, and the centre too.", "The U lowers the filled states of the shell that it acts on and raises the empty ones, so these figures depend on its size.", "The shares of the highest filled and the lowest empty state are means over any states that are degenerate with them. Those within 0.3 eV can differ, since a flatter band nearby can outweigh that state.", "The rest of the states lies in shells that aren't named, such as most elements' outer s, or in no orbital, as between the atoms. Most metals' empty p shells aren't projected on, so their neighbours' counts and shares take in part of that weight.", "The d shell of Y is wide enough to take in part of the neighbours' states, so its weight in the filled states can be too high.", "The remaining notes are on the crystal's structure and ground state.", "In our tests on five chlorides and bromides, the gap in r²SCAN with a U was up to 1.5 eV too narrow. We have tested no fluoride, whose gap may be several eV too narrow.", "r²SCAN+U can choose the wrong magnetic order, or give one to a crystal that really has none.", "A U can give moments to a compound with one d electron that really has none, as it does the metal SrVO₃, and VO₂, whose ions really pair."], "caution": "The crystal's structure or ground state is in some doubt; see the notes after the results.", "structure": {"cell": {"a": 8.703, "b": 5.419, "c": 11.654, "beta": 117.06}, "sites": [["Y", "4e", 0.1919, 0.2412, 0.2693], ["V", "4e", 0.2734, 0.7468, 0.0448], ["F", "4e", 0.0308, 0.589, 0.7291], ["F", "4e", 0.0435, 0.7411, 0.9533], ["F", "4e", 0.2527, 0.5472, 0.1691], ["F", "4e", 0.2684, 0.0242, 0.1374], ["F", "4e", 0.2858, 0.038, 0.4568], ["F", "4e", 0.2937, 0.5523, 0.4232], ["F", "4e", 0.4945, 0.2347, 0.3616]], "relaxed_in": "r²SCAN+U (U = 1 eV on V)", "starting_structure": "a guess, made by putting other elements into another crystal's structure, and relaxing or resizing it with learned potentials"}, "values": {"filled_shells": {"Y 4d": {"electrons_per_atom": 0.9, "centre_eV": -4.6, "lower_mark_eV": -5.9, "upper_mark_eV": -3.1}, "V 3d": {"electrons_per_atom": 2.7, "centre_eV": -4.17, "lower_mark_eV": -6.2, "upper_mark_eV": -0.1}, "F 2p": {"electrons_per_atom": 5.5, "centre_eV": -3.95, "lower_mark_eV": -5.7, "upper_mark_eV": -2.6}}, "shares_within_0.3_eV_of_the_valence_band_top_percent": {"V 3d": 69, "F 2p": 28, "Y 4d": 1, "the rest": 2}, "shares_within_0.3_eV_of_the_conduction_band_bottom_percent": {"V 3d": 79, "F 2p": 18, "Y 4d": 1, "the rest": 2}, "shares_of_the_highest_filled_state_percent": {"V 3d": 67, "F 2p": 31, "the rest": 2}, "shares_of_the_lowest_empty_state_percent": {"V 3d": 80, "F 2p": 16, "Y 4d": 1, "the rest": 2}, "other_spins_edge_below_the_valence_band_top_eV": 2.26, "other_spins_edge_above_the_conduction_band_bottom_eV": 0.76, "top_and_bottom_have_opposite_spins": false}, "ground_state": {"method": "r²SCAN+U", "program": "our DFT code", "energy_above_hull_meV_per_atom": 0, "magnetic_order": "ferromagnetic", "kind_of_order_is_decided_in_this_method": false}, "notes_on_the_results": {"notes": ["The remaining notes are on the crystal's structure and ground state.", "The magnetic order is undecided, since the lowest states are too close to rank with confidence.", "The gap depends on the order: in r²SCAN+U and on the same k-points, another state, with opposed spins and no net moment, has a gap that is 0.11 eV wider.", "The electrons with a U may settle in several states, and this is the lowest that a search found in this cell."]}, "run_times": {"this_property": ["Our DFT code, r²SCAN+U single point with density of states (36 atoms, 45 k-points, 420-point k-mesh for the density of states, spin-polarised): 5.5 min on 16 vCPUs (AMD EPYC)."]}}